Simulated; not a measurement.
{"formula": "CsKAuF6", "space_group": "Cm", "property": "electric field gradients and quadrupole couplings", "method": {"name": "r²SCAN", "program": "dft", "known_error": "These runs use the DFT code's usual PAW data, as the ground state did."}, "notes": ["The gradients are for atoms at rest. Vzz is the tensor's principal value of largest size. A coupling is the size of eQVzz/h, for the isotope's tabulated quadrupole moment Q (Stone, IAEA, INDC(NDS)-0833, 2021). A site's number counts its element's sites in the structure's order.", "Spin–orbit coupling is left out, which can move the gradients at and beside Au. In our tests it moved some heavy elements' by next to nothing, and Bi's in Bi₂Se₃ by over half.", "The gradients are those of the magnetic state, whose order, uneven filling of the orbitals or slight distortion can give a site a gradient or an asymmetry that the structure's symmetry forbids. Where it makes a site's atoms differ, the largest is given. An NQR line leaves out the hyperfine field of that order, which would split it.", "The remaining notes are on the crystal's structure and ground state.", "r²SCAN can choose the wrong magnetic order, or give one to a crystal that really has none."], "caution": "Some of these results are doubtful; see the notes after them.", "structure": {"cell": {"a": 10.894, "b": 5.964, "c": 4.864, "beta": 89.97}, "sites": [["Cs", "2a", 0, 0, 0], ["K", "2a", 0.3467, 0, 0.5536], ["Au", "2a", 0.671, 0, 0.2934], ["F", "2a", 0.4931, 0, 0.0862], ["F", "2a", 0.8414, 0, 0.5172], ["F", "4b", 0.0998, 0.2662, 0.5204], ["F", "4b", 0.2446, 0.2629, 0.0736]], "relaxed_in": "r²SCAN", "starting_structure": "a calculated one from the Alexandria database"}, "values": {"sites": {"Cs": {"Vzz_1e21_V_per_m2": -1.68, "asymmetry": 0.3, "isotope": "133Cs", "quadrupole_coupling_size_MHz": 0.14, "highest_NQR_line_MHz": 0.03}, "K": {"Vzz_1e21_V_per_m2": 0.51, "asymmetry": 0.93, "isotope": "39K", "quadrupole_coupling_size_MHz": 0.746, "highest_NQR_line_MHz": 0.423}, "Au": {"Vzz_1e21_V_per_m2": -25.2, "asymmetry": 0.08, "Vzz_axis": "towards a neighbouring F", "isotope": "197Au", "quadrupole_coupling_size_MHz": 333, "highest_NQR_line_MHz": 167}, "F1": {"Vzz_1e21_V_per_m2": 15.7, "asymmetry": 0.04}, "F2": {"Vzz_1e21_V_per_m2": 15.9, "asymmetry": 0.14}, "F3": {"Vzz_1e21_V_per_m2": 24.1, "asymmetry": 0.07}, "F4": {"Vzz_1e21_V_per_m2": 24.4, "asymmetry": 0.0}}}, "ground_state": {"method": "r²SCAN", "program": "dft", "energy_above_hull_meV_per_atom": 21, "magnetic_order": "antiferromagnetic"}, "notes_on_the_results": {"notes": ["By Löwdin's projections in the DFT code, Au's d orbitals hold 8.55 electrons, and dxy + dx²−y² − (dxz + dyz)/2 − dz² is −0.48, with z along the axis of Vzz. These counts move charge from anions to cations, so they compare only between sites with like neighbours, and to about 0.03 electron. A positive imbalance makes Vzz more positive, but uneven p orbitals, which aren't counted, often outweigh it.", "The gradient at Au is less sure than the known error says. Those of linear gold(I) were 11 to 38% too small, and those of square-planar gold(III) up to 1.9 mm/s off, most of all where the measured one is near zero.", "Where the asymmetry is near 1, Vzz's sign and axis say little.", "The remaining notes are on the crystal's structure and ground state.", "Without a U, the gap in r²SCAN of a compound with moments on an open d shell can be several times too narrow."]}, "run_times": {"this_property": ["r²SCAN single point with electric field gradients (18 atoms, 144 k-points, spin-polarised): 61 s on 4 vCPUs (Intel Xeon).", "r²SCAN single point (18 atoms, 144 k-points, spin-polarised): 70 s on 16 vCPUs (Intel Xeon).", "Together these used 23 vCPU-minutes."]}}